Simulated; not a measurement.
{"film": "amorphous InGaZnO₄ (cooled at 270 K/ps)", "defect": "one H in an oxygen vacancy", "series": "Single H atoms in oxygen vacancies in amorphous InGaZnO₄ (cooled at 270 K/ps), from site to site", "method": "Plane-wave PAW DFT in our DFT code, at the one k-point (¼, ¼, ¼) and at the film's own fixed lattice. r²SCAN found the structures, with the middle of a smooth cutoff at 330 eV in the searches and then at 540 eV. HSE06, DD-PBE0 and HISS are single points at those structures, at 510 eV. DD-PBE0 has 1/ε∞ = 0.279 of exact exchange, by the film's calculated ε∞, and HISS is a double range-separated hybrid. An even number of electrons was relaxed without spin, and then tested for a lower magnetic state in r²SCAN, but in the hybrids only at saddles with a narrow gap. \"HSE06, relaxed\" is no single point, but has each structure converged again in HSE06. At each charge DFT relaxed starting structures about the site, and for a full shell that stayed there a learned potential proposed more. The lowest form at the site was taken, which needn't be the lowest in the cell. Where hops were searched, it then settled, step by step, into any lower minimum that it reaches with its electrons kept, either over less than 0.2 eV or, if that minimum is no hop away, by a way no higher than its lowest hop. Values are for the settled form unless they say otherwise. Only forms with the H on metal were searched, and a hydroxyl beside trapped electrons may lie lower. Further electrons count as the defect's if a metal within 4.2 Å of the H has a good share of them, so their trap may be a new bond beside it. Some starts at −1 moved metals or an O by 1 to 3 Å to make room for one, and how fast such a form arises is unknown. The learned potential followed up only the first round of those starts, and only where that gave a new or lower form. A formation energy has the Fermi level at the conduction edge, counts O from ½O₂ and H from ½H₂ at rest, and has Kumagai and Oba's correction for a charge's images. A level (q/q′) is the Fermi level at which those charges tie. Levels are counted from the same method's conduction edge in the perfect cell, with its atoms at rest, so a negative one is in the gap and a positive one in the band. That edge is at Γ, from a 2×2×2 mesh. Electrons that spread over more than a quarter of the atoms are the band's, and give no value. Atoms' shares and charges, lengths and harmonic wavenumbers are r²SCAN's. A free energy adds the ideal gas and three modes for each atom that comes or goes, and no other change in the film's vibrations or edges. To see whether the glass itself had relaxed, each full shell's form was undone, with any missing O put back in the best of up to 25 holes. A form one hop away wasn't, and may include such a gain. It's the end of one of the lowest few hops, and others may end lower. In, Ga and Zn count as bonded to O within 2.65, 2.35 and 2.5 Å, and to H within 2.45, 2.2 and 2.25. A bond to O is broken or made if it passes that by 0.15 Å on both sides. Coordinates are in Å from the O, the vacant site, the H or the middle of two H.", "film's_making": "The film is modelled by 8 cubic, periodic and stoichiometric cells of 168 atoms, with no surface and no hydrogen of their own. A learned potential cooled each from a melt, at 270 K/ps from 1,900 to 700 K, at no pressure. r²SCAN relaxed the cells to zero pressure, though a cube keeps a shear stress of about 1 GPa, and aged them: it put a vacancy (neutral, and +2) or a proton at each O, or a hydride beside each metal atom, relaxed, undid that and relaxed again, and kept any form that was over 0.04 eV lower with no O–O or metal–metal bond. A wider search can still find lower ones. A sputtered or ALD film isn't made so, and its structure may differ.", "known_errors": "At 34 sites r²SCAN's search was repeated with twice the effort and another seed. Of their 60 forms, 49 kept their energy within 0.05 eV. Seven came out lower, by up to 0.4 eV (about 30% of r²SCAN's gap), and four higher, by up to 0.75. Forms in five compositions were relaxed again in cells eight times as large, in r²SCAN at the lower cutoff and with no new search. Some bare vacancies then gave their electrons to the band, and fell by 0.4 to 1.5 eV (30% of r²SCAN's gap or more), so the small cell can hold forms that a film wouldn't. They were all three neutral ones whose filled level lay within 0.3 eV of the conduction edge, three of 13 from there to 0.7, and seven of nine at +1 within 0.6, but none of 13 deeper forms. With electrons kept at the defect, 39 levels moved by 0.05 eV (root mean square; 4% of that gap), and 81 formation energies by 0.06, but 20 others, in which more than five atoms move over 0.5 Å, by 0.18 (15%). At the same structures, 16 r²SCAN levels differed in VASP by 0.04 eV, and 40 formation energies by 0.07 (root mean squares; 3 and 5% of the gap). From each method's conduction edge, 29 levels lay on average 0.57 eV higher in r²SCAN than in the RPA with G₀W₀'s edge, and 0.40 higher in HSE06 (19 and 14% of G₀W₀'s gap). DD-PBE0's and HISS's differed from the RPA's by 2 and 5% of it (root mean squares), though their gaps are 17% wider. Those tests were made before starts that rearrange the film were added at −1. With about twice the starts, that form's energy then stayed within 0.05 eV at 11 of 16 sites, fell at two, by up to 0.7 eV (about half of r²SCAN's gap), and rose at three, by up to 0.5. In cells eight times as large, 20 forms with two electrons trapped beside one H were relaxed again too. Five of the nine whose filled level lay over r²SCAN's conduction edge or within 0.3 eV of it gave them to the band, but none of 11 deeper ones. With their electrons kept, their levels moved by 0.05 eV (root mean square; 3% of r²SCAN's gap). ", "lab_check": "We found no measured thermodynamic level or formation energy of this defect in an amorphous film, so those and their trends with composition are unchecked. In crystalline ZnO, r²SCAN makes H on an O site a shallow donor, as is observed. Five of hydrogen's harmonic wavenumbers in crystalline ZnO and In₂O₃ were 5.3% from measured ones in r²SCAN (root mean square, with the stretches' anharmonicity taken out), which just misses our bar of 5%. This defect's two were 8% low and 5% high. HSE06's gap of amorphous InGaZnO₄ is 21% under measured ones, and DD-PBE0's and HISS's are 8 to 9% over.", "cell": {"atoms": "In24 Ga24 Zn24 O96", "side_Å": 12.96, "film's_density_g/cm³": 5.75}, "site": "cell 8, site 156 (In2Zn2), an O that was chosen at random, apart from its cell's others", "that_O_in_the_perfect_film": {"its_metals_(and_how_many_O_each_has)": "Zn at 1.93 Å (4 O), Zn at 1.94 Å (4 O), In at 2.14 Å (5 O), In at 2.26 Å (6 O)", "Bader_charge_e": -1.3, "electron's_potential_energy_over_the_mean_at_O_eV": 0.6, "atoms_within_3.5_Å_xyz": "O 0.00 0.00 0.00; Zn 0.18 -1.26 1.45; Zn -1.77 -0.29 -0.74; In 0.65 1.98 -0.48; In 1.05 -1.38 -1.46; O 2.61 0.07 -0.71; O 0.32 -2.70 0.02; O -0.89 -1.09 -2.35; O -1.16 2.43 0.56; O 0.35 1.53 -2.47; O 1.93 -0.91 2.08; O -2.85 -0.31 0.85; Ga -2.15 1.28 1.66; Ga 2.77 0.40 1.11; O 2.08 2.09 1.04; O -1.21 0.69 3.12; O -2.62 0.89 -2.10"}, "cell's_gap_eV": {"r²SCAN": 1.33, "HSE06": 2.42, "DD-PBE0": 3.39, "HISS": 3.34, "HSE06, relaxed": 2.45}, "calculated_static_permittivity_in_the_correction": 12.3, "charges": [{"charge": "+1", "starting_structures": "28", "hydrogen_is": "H on metal", "hydrogen": [{"nearest_O_Å": 2.581, "its_metals": "Zn at 1.66 Å (3 O), Zn at 1.71 Å (3 O)", "Bader_charge_e": -0.45}], "from_the_chosen_site_Å": 0.38, "film's_change": {"furthest_move": "In by 0.52 Å", "move_over_0.5_Å": "1 In", "bonds_made": "1 In–O"}, "atoms_within_3.5_Å_xyz": "H 0.00 0.00 0.00; Zn 0.34 -1.27 1.01; Zn -1.42 -0.20 -0.94; O -0.95 2.39 0.27; O -2.64 -0.29 0.58; Ga -1.95 1.29 1.42; O -0.56 -1.00 -2.54; In 0.89 2.52 -0.80; O 0.56 -2.73 -0.32; O 2.65 -0.15 -1.03; O 2.04 -0.93 1.77; In 1.36 -1.74 -1.98; Ga 2.86 0.34 0.74; O -0.99 0.73 2.86; O 2.26 2.06 0.68; O 0.63 1.63 -2.61; O -0.97 -2.11 2.22; O -2.36 0.90 -2.31", "H's_wavenumbers_cm⁻¹": [1508, 1106, 678], "formation_energy_eV": {"r²SCAN": 2.5, "HSE06": 2.54, "DD-PBE0": 2.99, "HISS": 3.13, "HSE06, relaxed": 2.58}, "of_which_the_images'_correction_in_r²SCAN_eV": 0.11, "to_add_for_a_free_energy_eV": {"for its H, against 0.05 bar of H₂": {"100 °C": 0.32, "250 °C": 0.44}, "note": "Those two gases can't be in equilibrium together. In H₂, water sets a far lower potential for O, which wasn't calculated."}}, {"charge": "0", "starting_structures": "12, of which 4 gave electrons to the conduction band", "hydrogen_is": "H on metal", "hydrogen": [{"nearest_O_Å": 2.763, "its_metals": "Zn at 1.65 Å (3 O), Zn at 1.71 Å (3 O)", "Bader_charge_e": -0.43}], "trapped_electrons": {"of_the_highest_filled_level": "Ga with 3 O has 29% (and gains 0.50 e), Zn with 4 O has 6% (and gains 0.07 e)", "closest_of_those_metals": "Ga–Zn at 3.38 Å, against 3.31 in the perfect film"}, "from_the_chosen_site_Å": 0.65, "film's_change": {"furthest_move": "O by 1.65 Å", "move_over_0.5_Å": "15 O, 7 Zn, 4 In and 2 Ga", "bonds_broken": "2 In–O, 2 Ga–O and 6 Zn–O", "bonds_made": "5 In–O and 10 Zn–O"}, "trapped_electrons'_Kohn–Sham_level_eV": {"r²SCAN": -0.1, "HSE06": -0.54, "DD-PBE0": -1.39, "HISS": -0.99, "HSE06, relaxed": -0.68}, "formation_energy_eV": {"r²SCAN": 4.48, "HSE06": 4.46, "DD-PBE0": 4.54, "HISS": 5.03, "HSE06, relaxed": 4.46}}, {"charge": "−1", "starting_structures": "127, of which 87 gave electrons to the conduction band and 1 were passed over, as undoing such a form left the glass itself lower", "hydrogen_is": "H on metal", "hydrogen": [{"nearest_O_Å": 2.449, "its_metals": "Zn at 1.65 Å (3 O), Zn at 1.82 Å (2 O)", "Bader_charge_e": -0.47}], "trapped_electrons": {"of_the_highest_filled_level": "Zn with 2 O has 18% (and gains 0.52 e), In with 3 O has 17% (and gains 0.60 e)", "closest_of_those_metals": "Zn–In at 2.71 Å, against 3.11 in the perfect film"}, "from_the_chosen_site_Å": 0.5, "film's_change": {"furthest_move": "O by 2.38 Å", "move_over_0.5_Å": "5 O, 1 Zn and 1 In", "bonds_broken": "2 In–O, 1 Ga–O and 2 Zn–O", "bonds_made": "4 In–O and 1 Zn–O"}, "atoms_within_3.5_Å_xyz": "H 0.00 0.00 0.00; Zn 0.39 -1.33 0.89; Zn -1.27 -0.41 -1.23; O -0.85 2.30 -0.06; Ga -1.83 1.20 1.13; In 1.07 2.03 -1.01; O -2.54 -0.35 0.28; O 2.58 0.34 -1.07; O 0.59 -2.77 -0.44; O 2.11 -1.07 1.62; O 1.93 1.92 0.92; O -0.99 0.62 2.66; In 0.86 -1.72 -2.28; Ga 2.87 0.37 0.79; O -0.99 -2.20 2.03; O 0.49 1.52 -2.97", "H's_wavenumbers_cm⁻¹": [1449, 982, 706], "trapped_electrons'_Kohn–Sham_level_eV": {"r²SCAN": -0.09, "HSE06": -0.59, "DD-PBE0": -1.42, "HISS": -1.0, "HSE06, relaxed": -0.79}, "formation_energy_eV": {"r²SCAN": 4.53, "HSE06": 4.21, "DD-PBE0": 3.88, "HISS": 4.34, "HSE06, relaxed": 4.16}, "of_which_the_images'_correction_in_r²SCAN_eV": 0.05, "to_add_for_a_free_energy_eV": {"note": "Those two gases can't be in equilibrium together. In H₂, water sets a far lower potential for O, which wasn't calculated."}}], "level_(+1/−1)_from_the_conduction_edge_eV": {"r²SCAN": 1.02, "HSE06": 0.83, "DD-PBE0": 0.44, "HISS": 0.6, "HSE06, relaxed": 0.79}, "stable_charge_at_the_conduction_edge,_before_any_hop": {"r²SCAN": "+1", "HSE06": "+1", "DD-PBE0": "+1", "HISS": "+1", "HSE06, relaxed": "+1"}, "those_methods_agree_on_it": true, "notes": ["At charge 0, in r²SCAN and HSE06, the highest filled level lies over the conduction edge or within 0.6 eV of it, so in a larger cell the band may take its electrons.", "At charge −1, in r²SCAN, the highest filled level lies over the conduction edge or within 0.3 eV of it, so in a larger cell the band may take its electrons."], "note_on_the_runs": "A run of rough relaxations has up to four, with the time of all and the steps of the longest.", "run_times": ["rough r²SCAN relaxations of a search, in our DFT code, 15 runs (168 atoms): 49 to 335 s each on 8 vCPUs (AMD EPYC).", "relaxations with a learned potential, and not DFT, 2 runs (168 atoms): 7 to 8 s each on one shared H100.", "rough r²SCAN relaxations of a search, in our DFT code, 71 runs (168 atoms): 142 to 2,138 s each on 4 vCPUs (AMD EPYC, AMD EPYC 9755, Intel Xeon).", "r²SCAN relaxation and single point, in our DFT code, 6 runs (168 atoms): 207 to 547 s each on 8 vCPUs (AMD EPYC, AMD EPYC 9755, Intel Xeon).", "single points in HSE06, DD-PBE0, HISS, with the search for lower states, in our DFT code, 3 runs (168 atoms): 52 to 122 s each on one H100.", "HSE06 relaxation and single point, in our DFT code, 3 runs (168 atoms): 27 to 58 s each on one H100.", "single points in HSE06, DD-PBE0, HISS, with the search for lower states, in our DFT code, 2 runs (168 atoms): 39 to 42 s each on one H200.", "HSE06 relaxation and single point, in our DFT code, 2 runs (168 atoms): 20 to 24 s each on one H200.", "r²SCAN force constants by finite differences, in our DFT code, 3 runs (168 atoms): 225 to 327 s each on 8 vCPUs (AMD EPYC, AMD EPYC 9755, Intel Xeon).", "the molecule O₂ in each method, in our DFT code (2 atoms): 69 s on one H200.", "the molecule H₂ in each method, in our DFT code (2 atoms): 52 s on one H200.", "single points in r²SCAN, HSE06, DD-PBE0, HISS, with the search for lower states, in our DFT code (168 atoms): 117 s on one H200.", "single points in HSE06, with the search for lower states, in our DFT code (168 atoms): 37 s on one H200."]}